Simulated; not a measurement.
{"formula": "VNiPd", "space_group": "Imm2", "property": "electric field gradients and quadrupole couplings", "method": {"name": "r²SCAN", "program": "our DFT code", "known_error": "In our tests on 74 crystals, none a known magnet or with a U, 83 quadrupole couplings lay typically 10% from the measured ones, but small ones can be far off, and in four salts with nearly degenerate d orbitals Fe's Mössbauer splittings were mostly 1.6 to 3 times too large."}, "notes": ["The gradients are for atoms at rest. Vzz is the tensor's principal value of largest size. A coupling is the size of eQVzz/h, for the isotope's tabulated quadrupole moment Q (Stone, IAEA, INDC(NDS)-0833, 2021).", "The gradient at Pd is what is left of large parts that cancel. In our repeats of gradients over 0.3 × 10²¹ V/m² that passed our other checks, our DFT code's and VASP's sizes differed by over a quarter at 3 of 36 sites of Pd and 12 of 55 of Pt.", "The gradient at Ni is less sure than the known error says. In our repeats of gradients over 0.3 × 10²¹ V/m² that passed our other checks, our DFT code's and VASP's sizes differed by over a quarter at 17 of 48 sites of Ni and 12 of 44 of Ir, against 4% of all others.", "The gradients are those of the magnetic state, whose order, uneven filling of the orbitals or slight distortion can give a site a gradient or an asymmetry that the structure's symmetry forbids. Where it makes a site's atoms differ, the largest is given. An NQR line leaves out the hyperfine field of that order, which would split it.", "The remaining notes are on the crystal's structure and ground state.", "A non-collinear magnetic order, of which none was calculated, may be lower.", "r²SCAN can give a metal moments that are too large, or that the real one lacks, and can choose the wrong order."], "caution": "Some of these results are doubtful; see the notes after them.", "values": {"sites": {"V": {"Vzz_1e21_V_per_m2": -1.25, "asymmetry": 0.5, "Vzz_axis": "along b", "isotope": "51V", "quadrupole_coupling_size_MHz": 1.58, "highest_NQR_line_MHz": 0.329}, "Ni": {"Vzz_1e21_V_per_m2": 2.87, "asymmetry": 0.51, "isotope": "61Ni", "quadrupole_coupling_size_MHz": 11.2, "highest_NQR_line_MHz": 5.86}, "Pd": {"Vzz_1e21_V_per_m2": 5.64, "asymmetry": 0.21, "isotope": "105Pd", "quadrupole_coupling_size_MHz": 89.9, "highest_NQR_line_MHz": 26.8}}}, "structure": {"cell": {"a": 2.715, "b": 3.492, "c": 8.077}, "sites": [["V", "2a", 0, 0, 0], ["Ni", "2a", 0, 0, 0.3526], ["Pd", "2a", 0, 0, 0.677]], "relaxed_in": "r²SCAN", "starting_structure": "a calculated one from the Alexandria database"}, "ground_state": {"method": "r²SCAN", "program": "our DFT code", "energy_above_hull_meV_per_atom": 54, "magnetic_order": "antiferromagnetic"}, "notes_on_the_results": {"notes": ["By Löwdin's projections, V's d orbitals hold 3.89 electrons, and dxy + dx²−y² − (dxz + dyz)/2 − dz² is +0.01, with z along the axis of Vzz. These counts move charge from anions to cations, so they compare only between sites with like neighbours, and to about 0.03 electron. A positive imbalance makes Vzz more positive, but uneven p orbitals, which aren't counted, often outweigh it.", "At Ni and Pd, a coarser mesh of k-points may change the gradient by up to a quarter, or by 0.04 × 10²¹ V/m² where it is small.", "The remaining notes are on the crystal's structure and ground state.", "In its magnetic order, a distortion shifts atoms by up to 0.03 Å, which is averaged out in the structure that is given."]}, "run_times": {"this_property": ["Our DFT code, r²SCAN single point with electric field gradients, 2 runs (12 atoms, spin-polarised): 2.2 min (600 k-points) and 4.1 min (1,152 k-points) on 16 vCPUs (AMD EPYC).", "Our DFT code, r²SCAN single point (12 atoms, 1,920 k-points, spin-polarised): 8.3 min on 16 vCPUs (AMD EPYC).", "Together these used 3.9 vCPU-hours."]}}